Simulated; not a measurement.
{"formula": "La4IrGe2", "space_group": "C2/m", "property": "orbital make-up of the electronic states", "method": {"name": "r²SCAN, with Löwdin's projections of the states", "program": "our DFT code", "known_error": "In our tests on 61 crystals, our DFT code and VASP agreed within 0.05 eV on a centre and 1 point on a share nine times in ten, but another choice of orbitals often changes a share by 10 to 60% of itself, and typically moves a centre by 0.1 eV, or by 0.3 for an early metal's d and 0.7 for a metal's p."}, "notes": ["Our DFT code projects the states on free atoms' orbitals, made orthogonal by Löwdin's method, and our own script averages over energy, so counts and shares are approximate.", "A shell's centre is the mean energy of the middle 80% of its filled states, over all its element's atoms, and its marks are the means around their 10% and 90% points. Its count includes its share of the bonds, so a formally empty shell has one too.", "Energies are from the Fermi level, and states are counted down to −12 eV, or −17 for La 5d, Ge 4s and Ge 4p. A shell may have gaps between its marks, so its centre is a mean and needn't be a level. Weight in a distant band can pull a mark far out, and the centre too.", "Densities of states are of both spins, and are converged to about 5%, except beside narrow peaks and in dips. Those at the Fermi level are averaged over about 0.1 eV, so beside a steep edge they take in its tail.", "The rest of the states lies in shells that aren't named, such as most elements' outer s, or in no orbital, as between the atoms. Most metals' empty p shells aren't projected on, so their neighbours' counts and shares take in part of that weight.", "The d shell of La is wide enough to take in part of the neighbours' states, so its weight in the filled states and at the Fermi level can be too high.", "The f shell of La is empty in the free atom, so its count is mixed in from other states, and its weight in the filled states and at the Fermi level depends much on the projection.", "These states are calculated without spin–orbit coupling, which would split Ir 5d."], "caution": "The crystal's structure or ground state is in some doubt; see the notes after the results.", "structure": {"cell": {"a": 11.514, "b": 4.629, "c": 8.673, "beta": 121.41}, "sites": [["La", "4i", 0.0817, 0, 0.3604], ["La", "4i", 0.3169, 0, 0.9335], ["Ir", "2a", 0, 0, 0], ["Ge", "4i", 0.3737, 0, 0.3579]], "relaxed_in": "r²SCAN", "starting_structure": "a calculated one from the Alexandria database"}, "values": {"filled_shells": {"La 5d": {"electrons_per_atom": 2.1, "centre_eV": -2.0, "lower_mark_eV": -5.1, "upper_mark_eV": -0.3}, "La 4f": {"electrons_per_atom": 0.2, "centre_eV": -1.78, "lower_mark_eV": -3.5, "upper_mark_eV": -0.3}, "Ir 5d": {"electrons_per_atom": 7.9, "centre_eV": -2.89, "lower_mark_eV": -3.3, "upper_mark_eV": -2.0}, "Ge 4s": {"electrons_per_atom": 1.4, "centre_eV": -8.04, "lower_mark_eV": -9.2, "upper_mark_eV": -6.0}, "Ge 4p": {"electrons_per_atom": 2.9, "centre_eV": -1.91, "lower_mark_eV": -3.9, "upper_mark_eV": -0.9}}, "states_at_the_fermi_level_per_eV_per_atom": 0.85, "mean_states_per_eV_per_atom_in_ranges_from_the_fermi_level": {"−1.5 to 0 eV": 0.64, "−0.3 to 0 eV": 0.66, "0 to 0.3 eV": 0.8, "0 to 1.5 eV": 0.89}, "shares_at_the_fermi_level_percent": {"La 5d": 68, "Ge 4p": 8, "La 4f": 6, "Ir 5d": 3, "Ge 4s": 1, "the rest": 15}, "states_at_the_fermi_level_per_eV_per_atom_of_its_element": {"La 5d": 1.0, "La 4f": 0.089, "Ir 5d": 0.15, "Ge 4s": 0.032, "Ge 4p": 0.24}}, "ground_state": {"method": "r²SCAN", "program": "our DFT code", "energy_above_hull_meV_per_atom": 66, "magnetic_order": "ferromagnetic", "kind_of_order_is_decided_in_this_method": false}, "notes_on_the_results": {"notes": ["Within 1.5 eV of the Fermi level the density of states, per eV and atom and averaged over about 0.1 eV, is highest (1.42) at the upper end of that range. Within 1.5 eV of the Fermi level it is lowest (0.44) at −0.75 eV.", "The remaining notes are on the crystal's structure and ground state.", "DFT often gives a metal weak moments that the real one lacks, so this one's may not be real."]}, "run_times": {"this_property": ["Our DFT code, r²SCAN single point with density of states (7 atoms, 9×9×9 k-mesh, 16×16×16 k-mesh for the density of states, spin-polarised): 3.5 min on 16 vCPUs (AMD EPYC)."]}}